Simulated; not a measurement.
{"property": "XPS core-level shifts at a defect", "host": "fluorite CaF₂", "formula": "CaF2", "space_group": "Fm-3m", "defect": "Na on a site of Ca next to an interstitial H", "symbol": "Na_Ca–H_i(0)", "charge": 0, "series": ["Core-level shifts of Na in fluorite CaF₂", "Core-level shifts of the host's atoms around a guest on a site of Ca next to an interstitial H in fluorite CaF₂"], "method": "Every value is calculated by DFT, and not measured, in the plane-wave PAW program VASP 6.6.1. The cell has 120 sites, on a lattice from r²SCAN in our DFT code, with one mean-value k-point, a cutoff of 410 eV, a finer grid for the density than usual and the PAW files Ca_sv, F, H and Na_pv. The start is the lowest state of this charge in an earlier search of many sites, shapes and spins, in r²SCAN and HSE06. Its relaxation is in the meta-GGA r²SCAN, as a closed shell. That state's bonds, charges and core levels are used to choose at most three atoms, within 5.5 Å of the defect. On that structure, r²SCAN, the screened hybrid HSE06 and the GGA PBEsol give each one's binding energy as the difference of two total energies (ΔSCF), without and with a whole core hole. Its electron leaves the cell, the valence electrons relax, and the atoms and the other core electrons are held. The hole has no spin, and there is no spin–orbit coupling. Such an energy holds a constant of the PAW file, so only its shift is given, from a reference in the same supercell. Our own code aligns each cell with the perfect one by its far atoms' core levels, and takes out the potential of a charged defect's images, as Kumagai and Oba's point charges (Phys. Rev. B 89, 195205) in the crystal's calculated static permittivity. Bader charges are from critic2, with the smooth valence density summed in the whole density's basins, so they can differ from all-electron ones. The warm-ups start from neutral atoms' density, which in a charged cell draws a harmless warning from VASP's mixer (BRMIX).", "definitions": "A positive shift is to a higher binding energy. It's that between two peaks of one sample, with one Fermi level, in the limit of few defects. A defect that moves the Fermi level also moves all the peaks together, which isn't counted. A charged defect's own potential is counted, with no screening by free carriers or by a nearby defect of the other sign. The initial-state part is from the Kohn–Sham core level in the ground state, and the screening part is the rest, which is negative where the electrons screen the hole better than at the reference. The final state is the one that an SCF with a closed shell reached, and there are no satellites, widths or intensities. Few atoms lie beside a dilute defect, so a shift doesn't show that its peak could be seen. A small v is a vacancy.", "lab_check": "This method missed its lab check, whose mark was a mean miss of 25%. On 36 shifts of a host's atom with one or two known bonds changed, r²SCAN's mean miss was 0.63 eV, or 56% of the measured shifts' mean size (59% in HSE06 and 52% in PBEsol). Of the 34 that were measured at 0.3 eV or more, it gave 33 the right sign and 1 almost no shift, but it gave the smaller shift of Si–H in silicon the wrong sign. All are lines of O, C, Si, Ge or As, so no metal's line was checked, and none was measured at a lone defect in a bulk crystal. They are of the same bond at a surface, at an interface or in a film, where its strain, screening and charge differ. Our shift was too large in 13 of the 14 where our defect was charged (mostly O–H), and too small in 15 of the 22 where it was neutral. On 6 shifts between two forms of a guest, mostly in heavily doped or implanted samples, r²SCAN's mean miss was 2.55 eV (89%), with every sign right. Most of that miss is from two shifts in SiO₂ between forms of opposite charge, which it made about 2.5 times too large.", "known_error": "In our tests in r²SCAN, a cell about twice as large moved 35 shifts at 16 charged defects by a mean 0.02 eV (1.5% of their mean size) and at most 0.08, and 12 shifts at 6 neutral ones by a mean 0.04 eV (6%) and at most 0.15, at a deep defect in silicon. A cutoff of 600 eV with harder PAW files for the light elements moved 20 shifts by a mean 0.01 eV (0.7%). Like atoms' core levels in the perfect cells differ by up to 0.04 eV, and mostly by under 0.01, so a shift of under 0.1 eV means little. Searching 61 defects again, with three times the random moves, found a lower state at 7 of their 183 stable charges (4%).", "notes": ["H has no core level."], "lines": [{"line": "Na 1s", "atom": "Na1", "which": "the defect's own Na", "neighbours_in_r²SCAN": "1 H at 2.18 Å and 8 F at 2.20 to 2.55 Å", "Bader_charge_in_r²SCAN_e": 0.9, "against": "the line of Na_Ca(-1) in the same crystal", "shift_eV": {"r²SCAN": 0.7, "HSE06": 0.7, "PBEsol": 0.66}, "agreement_between_methods": "The three methods agree on the sign. They span 0.04 eV, or 6% of their mean size.", "parts_in_r²SCAN_eV": {"initial_state": 0.79, "screening": -0.09}, "alignment_and_images_included_in_r²SCAN_eV": 0.5, "reference_sites_in_r²SCAN": [{"neighbours": "8 F at 2.42 to 2.43 Å", "Bader_charge_e": 0.91}]}, {"line": "F 1s", "atom": "F3", "which": "an F that is bonded to H, and is on or near a site of its own, 1.1 Å from the nearest part of the defect", "neighbours_in_r²SCAN": "1 H at 1.13 Å, 1 F at 2.26 Å, 3 Ca at 2.48 to 2.52 Å and 1 Na at 2.54 Å", "Bader_charge_in_r²SCAN_e": -0.81, "against": "the line of F in the perfect crystal", "shift_eV": {"r²SCAN": 1.9, "HSE06": 1.91, "PBEsol": 1.82}, "agreement_between_methods": "The three methods agree on the sign. They span 0.09 eV, or 5% of their mean size.", "parts_in_r²SCAN_eV": {"initial_state": 1.64, "screening": 0.26}, "alignment_and_images_included_in_r²SCAN_eV": -0.04, "reference_sites_in_r²SCAN": [{"neighbours": "4 Ca at 2.35 Å", "Bader_charge_e": -0.85}]}, {"line": "Ca 2p", "atom": "Ca7", "which": "the Ca whose bonds the defect changes most, or one of several such, which is on or near a site of its own, 2.3 Å from the nearest part of the defect", "neighbours_in_r²SCAN": "8 F at 2.24 to 2.48 Å and 1 H at 2.31 Å", "Bader_charge_in_r²SCAN_e": 1.68, "against": "the line of Ca in the perfect crystal", "shift_eV": {"r²SCAN": 0.22, "HSE06": 0.25, "PBEsol": 0.2}, "agreement_between_methods": "The three methods agree on the sign. They span 0.05 eV, or 22% of their mean size.", "parts_in_r²SCAN_eV": {"initial_state": 0.27, "screening": -0.05}, "alignment_and_images_included_in_r²SCAN_eV": -0.04, "reference_sites_in_r²SCAN": [{"neighbours": "8 F at 2.35 Å", "Bader_charge_e": 1.69}]}], "structure_in_r²SCAN": {"shape": "One Na lies 0.39 Å from an 8-fold site of Ca, with 1 H at 2.18 Å and 8 F at 2.20 to 2.55 Å. One H lies between the sites, with 2 F at 1.13 to 1.14 Å. Those two atoms are 2.18 Å apart.", "largest_force_eV_per_Å": 0.03, "triplet_above_the_closed_shell_at_this_structure_and_k_point_eV": 8.26, "nearest_and_most_shifted_atoms": {"columns": "atom, x, y and z (Å from the defect's middle), Bader charge (e), and initial-state shift (eV; Ca 2p, F 1s and Na 1s) from its own site in the perfect crystal, or for one of the defect's own atoms from its reference", "rows": ["Na1 -0.769 0.005 -0.769 +0.90 +0.79", "H2 0.770 -0.004 0.769 +0.73 –", "F3 0.839 1.126 0.841 -0.81 +1.64", "F4 0.846 -1.136 0.843 -0.81 +1.64", "F5 -1.961 -1.415 -1.958 -0.84 -0.39", "F6 -1.960 1.429 -1.959 -0.84 -0.37", "Ca7 2.402 0.005 2.405 +1.68 +0.27", "F8 -1.875 1.394 0.866 -0.85 -0.38", "F9 0.869 1.398 -1.867 -0.85 -0.38", "F10 0.863 -1.396 -1.868 -0.85 -0.39", "F11 -1.871 -1.401 0.873 -0.85 -0.36", "F12 0.907 -1.359 3.541 -0.85 +0.17", "F13 0.905 1.364 3.539 -0.85 +0.17", "F14 3.550 -1.352 0.912 -0.85 +0.17", "F15 3.544 1.372 0.912 -0.85 +0.19", "Ca16 2.224 -2.707 -0.541 +1.70 +0.12"]}, "references": {"Na_Ca(-1)": "One Na lies on an 8-fold site of Ca, with 8 F at 2.42 to 2.43 Å."}, "primitive_cell_Å": ["2.7193 -2.7193 0.0000", "-2.7193 0.0000 -2.7193", "2.7193 2.7193 0.0000"], "supercell_matrix": [[-4, -3, -1], [-2, 2, 1], [-2, -3, -4]], "nearest_image_Å": 12.8}, "run_times": ["r²SCAN relaxation in VASP, with core levels and a triplet's single point, 2 runs (120 to 121 atoms): 1,107 to 1,519 s each on 16 vCPUs (AMD EPYC).", "r²SCAN relaxation of the perfect cell in VASP, with core levels (120 atoms): 323 s on 16 vCPUs (Intel Xeon).", "r²SCAN single point in VASP, and its Bader charges in critic2, 3 runs (120 to 121 atoms): 279 to 381 s each on 16 vCPUs (AMD EPYC, Intel Xeon).", "r²SCAN single points without a core hole and with each, in VASP, from a semilocal warm-up, 4 runs (120 to 121 atoms): 363 to 1,794 s each on 16 vCPUs (AMD EPYC, Intel Xeon).", "HSE06 single point without a core hole, in VASP, from a semilocal warm-up, 3 runs (120 to 121 atoms): 789 to 1,016 s each on 16 vCPUs (AMD EPYC, Intel Xeon).", "HSE06 single point with a core hole, in VASP, from a semilocal warm-up, 6 runs (120 to 121 atoms): 633 to 1,264 s each on 16 vCPUs (AMD EPYC).", "PBEsol single points without a core hole and with each, in VASP, from a semilocal warm-up, 4 runs (120 to 121 atoms): 136 to 417 s each on 16 vCPUs (AMD EPYC, Intel Xeon).", "PBEsol single point without a core hole, in VASP, from a semilocal warm-up (120 atoms): 75 s on 16 vCPUs (AMD EPYC)."]}